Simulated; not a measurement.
{"formula": "Mg2GaSi", "space_group": "Amm2", "property": "optical response and colour of a metal", "method": {"name": "r²SCAN", "program": "dft", "known_error": "In our tests on 21 metals, its reflectance near 633 nm missed the measured one by 4 percentage points in the median, but by 19 to 28 in copper, TiN and AuAl₂, and in an earlier test by 38 in VN."}, "notes": ["The spectrum is that of independent particles, without local fields or spin–orbit coupling. The free electrons' damping isn't calculated, but taken as 0.1 eV. The transitions between bands are smeared by 0.1 eV, and their lifetimes, which would smooth peaks and dips, are left out.", "A reflectance is a flat surface's at normal incidence, and the colour is that of its mirror reflection in daylight. They and ε are means over polarisations. The film is free-standing and has that mean ε, and the sunlight is AM1.5G. The sphere is far smaller than the wavelength, and a value for a range is a mean over photon energy.", "The lowest plasmon is taken as the first energy at which ε₁ rises through zero with an ε₂ under 2, or under 5 if that zero is sharp. The strongest peak of energy loss can lie far higher. Over 8 eV ε₁ often grazes zero, so the plasmon can be many eV wide, and another zero could have counted. Its energy hasn't been tested against measurement."], "values": {"unscreened_plasma_energy_of_free_electrons_eV": 4.84, "least_unscreened_plasma_energy_over_polarisations_eV": 3.98, "polarisation_of_plasmon_and_onset": "along b", "lowest_plasmon_eV": 14.13, "interband_onset_eV": null, "reflectance_percent": {"450 nm": 63, "550 nm": 53, "633 nm": 45, "650 nm": 44}, "permittivity_at_633_nm": {"ε1": 20, "ε2": 13}, "interband_ε2": {"0.5 eV": 2.1, "0.75 eV": 5.3, "1 eV": 8.3, "1.25 eV": 8.6, "1.5 eV": 8.0, "2 eV": 13, "3 eV": 37, "5 eV": 6.2}, "colour_CIELAB": {"L*": 77, "a*": -4, "b*": -10, "C*": 11}, "sunlight_absorbed_by_an_opaque_piece_percent": 48, "daylight_through_a_10_nm_film_percent": 16, "width_of_hyperbolic_range_eV": 0.19, "absorption_of_a_small_sphere_in_water_um2_per_um3": {"400 to 700 nm": 5.4, "700 to 1350 nm": 6.5}, "mean_interband_ε2_from_800_to_2500_nm": 6.9}, "structure": {"cell": {"a": 3.917, "b": 4.109, "c": 9.531}, "sites": [["Mg", "2a", 0, 0, 0], ["Mg", "2b", 0.5, 0, 0.2761], ["Ga", "2a", 0, 0, 0.7168], ["Si", "2b", 0.5, 0, 0.5598]], "relaxed_in": "r²SCAN", "starting_structure": "a guess, made by putting other elements into another crystal's structure, and relaxing or resizing it with learned potentials"}, "ground_state": {"method": "r²SCAN", "program": "dft", "energy_above_hull_meV_per_atom": 46, "magnetic_order": "none"}, "notes_on_the_results": {"notes": ["The free electrons' plasma energy is 4.84 eV (4.3 along a, 6.0 along b and 4.0 along c). The plasmon is given for light polarised along b, where the crystal conducts best. That polarisation's ε₁ first rises through zero at 1.42 eV, but with an ε₂ of 5.5 that is too damped to count as a plasmon. The lowest zero that is sharp, or has little loss, is the plasmon at 14.13 eV.", "Up to 8 eV, the mean ε₂ of the transitions between bands has a local peak of 42 at 2.8 eV. For light polarised along b, the ε₂ of the transitions between bands is already over 1 at 0.3 eV, the lowest energy that is looked at, so no onset is given. A clear window, in which it stays under 1 just above the plasmon, is looked for only where the plasmon lies under 5 eV.", "At 633 nm, by axis, ε is 26 + 17i along a, 11 + 9.7i along b and 25 + 12i along c. Depending on the polarisation, it reflects 50% along a, 37% along b and 47% along c, a contrast of 13 points.", "Between 0.5 and 5 eV, a small sphere of it in water absorbs with its most prominent peak at 1.31 eV, where its cross-section for each volume is 11 μm² per μm³ and ε is −3.4 + 5.3i for the polarisation that absorbs most. By 5 eV that cross-section has risen further, to 55. The sphere's plasmon needs ε₁ near −3.5 and a small ε₂.", "From 0.82 eV to 1.01 eV the crystal is hyperbolic: ε₁ is negative for one polarisation and positive for another, and in both larger in size than ε₂. The loss matters least at 0.88 eV, where ε is 13 + 8.8i along a, −30 + 7.6i along b and −0.46 + 11i along c. Its lower end is set by the positive ε₁, and just beyond it ε is 6.4 + 7.2i along a. Its upper end is set by the positive ε₁, and just beyond it ε is 18 + 18i along a."]}, "run_times": {"this_property": ["r²SCAN single point with independent-particle optics (4 atoms, 864 k-points, 432-point k-mesh for the optics, 42 bands, k·p interpolation between the k-points): 36 s on 4 vCPUs (AMD EPYC)."]}}